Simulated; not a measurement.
{"material": "amorphous Hf₆₈Al₃₂ oxynitride with 37% N", "family": "amorphous high-κ oxides", "design": {"base": "Hf", "second": "Al", "second_percent": 32, "third": null, "third_percent": 0, "fourth": null, "fourth_percent": 0, "nitrogen": 37}, "nominal_atomic_percent": {"Al": 12.54, "Hf": 26.64, "N": 22.51, "O": 38.32}, "method": "One cell of this glass, which learned potentials quenched from the melt and DFT then relaxed. One cell's values scatter about the glass's. Springs kept the hot anions from pairing. So fast a quench leaves more disorder than a real glass has, and the composition may really crystallise or unmix. VASP then calculated the cells in r²SCAN+rVV10 at one k-point, without spin. A cell counts as relaxed if no force is over 0.15 eV/Å. A learned potential proposes how the ions follow a strain or a field, and directions in which it slides are pinned. That can leave one cell's modulus a fifth too high. The moduli are Voigt's averages, an upper bound. Neighbours are counted within 1.32 times the cation's usual distance to its three nearest anions, and their means are over the cations. The mean bond length averages each kind of bond's median. The formation energy is from the elements' crystals and molecules, whose runs had their own cutoff and k-meshes, with no correction. The electrons' responses are plain r²SCAN's. The spectrum is of independent electrons on a finer mesh, with the empty bands raised by HSE06's shift. Tauc's line is fitted where α is 30,000 to 200,000 per cm, and no gap is given where it ends well below the cells' lowest transitions. The index is at 633 nm, from ε∞ in a finite field, with that spectrum's dispersion.", "check_against_measurements": {"summary": "Against measurements on dense films and bulk glasses of oxides and oxynitrides, this method's mean error, and its root-mean-square error in a change, were: density 1% low and 5% (45 cases); Young's modulus 18% low and 21% (29 cases); index 1% high and 3% (34 cases); dielectric constant κ 3% low and 37% (76 cases); Tauc gap 13% low and 23% (31 cases, and 1 with no value). Over amorphous materials of all sorts, they were 1% high and 2% for 50 bond lengths, and 1% high and 13% for 53 coordination numbers. No formation energy or thermal conductivity was compared.", "properties": {"density": {"bar": "met", "least_change_taken_as_resolved": "12%"}, "Young's modulus": {"bar": "missed, with an error in a change of 21% (23% among films), against a bar of 11% and 64% for predicting no change", "least_change_taken_as_resolved": "26%"}, "refractive index": {"bar": "missed, with an error in a change of 4.1% among films, against a bar of 3.5% and 19% for predicting no change", "least_change_taken_as_resolved": "7%"}, "dielectric constant κ": {"bar": "missed, with an error in a change of 37% (45% among films), against a bar of 15% and 90% for predicting no change", "least_change_taken_as_resolved": "57%"}, "Tauc gap": {"bar": "missed, with an error in a change of 23%, against a bar of 9% and 39% for predicting no change", "least_change_taken_as_resolved": "26%"}, "mean bond length": {"bar": "missed, with an error in a change of 2.7% among films, against a bar of 2% and 22% for predicting no change", "least_change_taken_as_resolved": "4%"}, "mean coordination number": {"bar": "missed, with an error in a change of 13% (15% among films), against a bar of 10% and 69% for predicting no change", "least_change_taken_as_resolved": "17%"}}}, "atoms_in_the_cell": {"Al": 13, "Hf": 27, "N": 23, "O": 39}, "density_g_per_cm3": 8.519, "youngs_modulus_gpa": 197.435, "mean_coordination": 5.65, "mean_bond_length_angstrom": 2.062, "formation_energy_ev_per_atom": -2.824, "bulk_modulus_gpa": 164.08, "shear_modulus_gpa": 75.969, "failures": [], "structure_from_the_learned_potential": {"cubic_cell_side_angstrom": 10.602, "positions_angstrom": {"Al": [[7.641, 2.385, 3.775], [7.943, 9.262, 9.119], [3.946, 0.457, 1.371], [6.174, 0.089, 2.993], [7.589, 2.296, 6.764], [2.1, 5.049, 5.306], [6.837, 0.932, 10.532], [2.705, 7.781, 5.214], [5.346, 8.518, 9.4], [10.117, 6.778, 4.715], [5.537, 2.911, 1.916], [6.075, 10.237, 6.056], [6.715, 8.382, 1.146]], "Hf": [[1.51, 2.275, 7.044], [3.483, 9.989, 7.004], [10.198, 3.788, 4.084], [1.503, 0.322, 4.121], [9.623, 1.797, 9.424], [8.87, 10.176, 4.84], [9.768, 4.476, 7.307], [5.722, 7.698, 4.489], [9.718, 0.978, 1.924], [9.956, 8.358, 1.656], [1.947, 2.747, 1.787], [4.556, 5.085, 7.14], [7.86, 7.197, 6.86], [9.529, 6.769, 9.445], [4.541, 5.446, 0.007], [4.134, 2.12, 8.975], [4.445, 5.046, 3.369], [1.159, 5.901, 2.008], [1.597, 10.535, 10.125], [0.095, 9.424, 7.27], [3.395, 8.204, 2.369], [7.326, 4.188, 9.545], [8.035, 5.529, 2.154], [4.698, 2.368, 5.383], [7.023, 4.718, 5.165], [2.164, 7.334, 8.22], [1.858, 4.44, 9.263]], "N": [[9.926, 5.864, 3.055], [8.442, 2.988, 8.241], [7.99, 0.633, 3.226], [3.34, 6.0, 9.092], [5.95, 3.163, 3.747], [0.541, 5.923, 8.367], [6.076, 6.274, 6.207], [6.024, 3.375, 6.553], [0.432, 3.133, 8.537], [8.244, 5.692, 8.278], [5.536, 8.966, 2.586], [6.401, 5.848, 3.458], [1.867, 8.736, 6.604], [3.868, 6.955, 3.998], [8.541, 3.016, 5.297], [9.186, 8.356, 8.08], [5.658, 1.128, 1.525], [8.922, 5.748, 5.659], [4.668, 8.944, 5.828], [0.754, 3.863, 5.843], [0.385, 2.03, 3.147], [3.125, 3.375, 7.648], [3.779, 4.256, 5.117]], "O": [[5.016, 0.839, 7.16], [2.531, 9.232, 3.964], [7.67, 0.549, 6.339], [2.696, 1.113, 5.61], [8.4, 1.831, 0.561], [0.004, 0.338, 5.736], [8.491, 5.321, 0.203], [8.063, 7.714, 2.278], [1.278, 6.59, 4.752], [10.294, 9.923, 3.211], [1.26, 4.379, 0.637], [5.669, 4.995, 8.907], [3.376, 6.193, 1.594], [8.356, 8.328, 0.003], [2.831, 1.031, 2.678], [0.021, 6.836, 0.532], [3.868, 3.515, 2.082], [8.514, 3.589, 2.741], [6.196, 4.297, 0.936], [6.051, 2.248, 9.603], [5.605, 7.306, 0.125], [9.78, 8.391, 5.395], [2.943, 6.299, 6.501], [1.112, 8.793, 9.184], [3.129, 1.368, 0.104], [10.398, 10.038, 0.666], [6.225, 9.74, 10.448], [6.598, 8.527, 8.166], [2.581, 0.777, 8.39], [3.611, 3.685, 10.185], [3.069, 9.589, 0.828], [5.58, 0.625, 4.583], [7.266, 8.921, 5.307], [1.332, 7.9, 2.229], [3.799, 8.833, 8.682], [0.58, 1.706, 0.412], [8.071, 0.375, 9.233], [1.655, 4.337, 3.26], [0.136, 0.443, 8.486]]}}, "structure_relaxed_by_dft": {"cubic_cell_side_angstrom": 10.603, "positions_angstrom": {"Al": [[7.637, 2.397, 3.789], [7.921, 9.263, 9.137], [3.948, 0.454, 1.367], [6.175, 0.098, 3.0], [7.588, 2.298, 6.786], [2.097, 5.054, 5.351], [6.846, 0.941, 10.537], [2.717, 7.784, 5.211], [5.333, 8.508, 9.41], [10.126, 6.784, 4.722], [5.538, 2.912, 1.913], [6.064, 10.243, 6.05], [6.705, 8.388, 1.152]], "Hf": [[1.486, 2.241, 7.049], [3.481, 9.984, 6.996], [10.219, 3.797, 4.085], [1.503, 0.317, 4.12], [9.63, 1.789, 9.433], [8.864, 10.199, 4.855], [9.768, 4.47, 7.317], [5.73, 7.7, 4.458], [9.731, 0.968, 1.921], [9.956, 8.353, 1.669], [1.946, 2.749, 1.779], [4.572, 5.097, 7.161], [7.867, 7.21, 6.856], [9.525, 6.78, 9.45], [4.543, 5.43, 0.015], [4.147, 2.109, 8.957], [4.437, 5.037, 3.367], [1.16, 5.897, 1.981], [1.609, 10.539, 10.115], [0.084, 9.421, 7.27], [3.379, 8.199, 2.356], [7.337, 4.198, 9.543], [8.042, 5.545, 2.153], [4.689, 2.379, 5.385], [7.045, 4.729, 5.17], [2.158, 7.323, 8.216], [1.865, 4.421, 9.243]], "N": [[9.932, 5.89, 3.056], [8.451, 2.994, 8.258], [7.995, 0.646, 3.224], [3.354, 6.0, 9.09], [5.935, 3.17, 3.75], [0.542, 5.925, 8.363], [6.078, 6.272, 6.206], [6.017, 3.376, 6.571], [0.425, 3.135, 8.532], [8.251, 5.696, 8.274], [5.529, 8.981, 2.586], [6.41, 5.847, 3.466], [1.861, 8.737, 6.588], [3.87, 6.96, 3.99], [8.545, 3.001, 5.316], [9.167, 8.366, 8.09], [5.666, 1.128, 1.521], [8.925, 5.747, 5.657], [4.672, 8.937, 5.824], [0.748, 3.854, 5.852], [0.384, 2.019, 3.149], [3.122, 3.356, 7.636], [3.757, 4.257, 5.106]], "O": [[5.015, 0.832, 7.167], [2.537, 9.231, 3.95], [7.659, 0.545, 6.351], [2.7, 1.102, 5.609], [8.404, 1.835, 0.572], [0.008, 0.354, 5.737], [8.501, 5.332, 0.202], [8.046, 7.719, 2.285], [1.282, 6.579, 4.763], [10.283, 9.919, 3.217], [1.265, 4.371, 0.615], [5.675, 5.002, 8.914], [3.362, 6.19, 1.591], [8.364, 8.342, 0.024], [2.823, 1.022, 2.666], [0.031, 6.848, 0.529], [3.865, 3.513, 2.063], [8.51, 3.626, 2.781], [6.206, 4.3, 0.942], [6.059, 2.249, 9.606], [5.598, 7.304, 0.139], [9.767, 8.395, 5.424], [2.952, 6.3, 6.512], [1.101, 8.809, 9.162], [3.147, 1.361, 0.089], [10.43, 10.029, 0.666], [6.242, 9.74, 10.437], [6.588, 8.506, 8.18], [2.588, 0.773, 8.391], [3.61, 3.679, 10.177], [3.069, 9.587, 0.821], [5.578, 0.634, 4.587], [7.262, 8.933, 5.291], [1.332, 7.898, 2.23], [3.792, 8.839, 8.692], [0.593, 1.703, 0.408], [8.089, 0.374, 9.242], [1.631, 4.318, 3.226], [0.154, 0.474, 8.448]]}}, "run_times": ["melt and quench on the learned potential PET-MAD-S 1.6 (with VASP's single points, to correct its pressure), 6 runs (97 to 102 atoms): 5,177 to 5,506 s each on 4 vCPUs (AMD EPYC).", "r²SCAN+rVV10 relaxation in VASP, 6 runs (97 to 102 atoms): 292 to 2,593 s each on 16 vCPUs (AMD EPYC).", "r²SCAN response to a field in VASP, 4 runs (97 to 102 atoms): 1,085 to 1,792 s each on 16 vCPUs (AMD EPYC, Intel Xeon).", "r²SCAN+rVV10 force constants in VASP, 4 runs (97 to 102 atoms): 401 to 1,093 s each on 16 vCPUs (AMD EPYC, Intel Xeon).", "r²SCAN+rVV10 elastic constants in VASP, 6 runs (97 to 102 atoms): 669 to 1,359 s each on 16 vCPUs (AMD EPYC, Intel Xeon).", "HSE06 levels in VASP, 4 runs (97 to 102 atoms): 143 to 255 s each on 16 vCPUs (AMD EPYC, Intel Xeon).", "r²SCAN optical spectrum in VASP, 4 runs (97 to 102 atoms): 553 to 1,266 s each on 16 vCPUs (AMD EPYC, Intel Xeon)."]}